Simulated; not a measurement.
{"material": "amorphous SiO₂/largely crystalline HfO₂ with an oxide layer of 50% P and 50% W", "family": "dipole layers between amorphous silica and largely crystalline hafnia", "design": {"dopant": "W", "codopant": "P", "share": 50}, "added_cations_1e14_per_cm2": {"P": 3.63, "W": 3.63}, "method": "Learned potentials made this structure. NEP89 quenched the two films, and PET-MAD relaxed them, and then, with every mass set to 25 u, melted the middle of the stack at 5000 K, held it at 3200 K for 4.5 ps, cooled it to 1400 K in 9 ps and then to 100 K, and relaxed it. r²SCAN at 500 eV (PAW, Γ point, dipole correction) then relaxed it for up to 12 steps, towards 0.12 eV/Å. Atoms tagged 0 stayed where the potentials put them, and those tagged 2 moved as one body. The undoped stacks' and crystalline oxides' values were calculated beforehand in the DFT code, with the same PAW files. A threshold shift is the vacuum step of a blank, which is the same stack with a layer of HfO₂, less this stack's. In trials with P alone, no chain of bonds joined the silica to the hafnia in 3 of 16 cells. The shift of such a cell is that of two separate faces with the oxide between them, and not of a bonded gate stack.", "check_against_measurements": "This method missed its check: for six elements, differences between mean shifts were 0.32 V off, where 0.25 was allowed and predicting no change gives 0.44. That supports a large change's direction, and not its size. The other quantities are unchecked. No measured shift was compared for P. No measured shift was compared for W.", "limits": "There is no silicon channel, gate metal or fixed charge, and the layer was put at the interface by hand. The potentials have no explicit long-range electrostatics. PET-MAD's energies favour large dipoles more than r²SCAN's do, so it probably exaggerates differences between layers. The slab's free faces can set its gap. The melt's height is fixed by an assumed volume for each oxide, which the added thickness mostly repeats.", "note": "This is one small glass. Its step scatters from glass to glass by 0.6 to 1.2 V, depending on the layer, so only the mean of many is a prediction. A state's shares are as the DFT code divides it among the atoms, and another division would give other shares.", "zero_of_the_shifts": "The blank only adds HfO₂ to HfO₂, which should shift nothing, yet its vacuum step lies 0.26 ± 0.05 V from that of the stack with no layer, for an unknown cause. So the zero of these shifts is unsure by about that much, and those from the blank were mostly more negative than the measured ones.", "threshold_shift_of_all_cells_V": {"mean": -0.335, "standard_error": 0.097, "cells": 124, "mean_from_the_stack_with_no_layer": -0.058}, "r2SCAN": {"vacuum_step_hafnia_less_silica_eV": -1.922, "slab_gap_eV": 2.723, "highest_filled_state_shares": {"Si": 0.0, "O": 0.94, "Hf": 0.02, "P": 0.04, "W": 0.0}, "lowest_empty_state_shares": {"Si": 0.01, "O": 0.39, "Hf": 0.03, "P": 0.0, "W": 0.57}, "threshold_shift_V": 0.081, "largest_force_left_eV_per_angstrom": 0.292, "dopants": {"P": {"effective_coordination_number": 3.83, "oxygen_bond_angstrom": 1.535, "share_of_its_oxygens_on_Si": 0.0, "share_of_its_oxygens_on_Hf": 0.67}, "W": {"effective_coordination_number": 4.62, "oxygen_bond_angstrom": 1.843, "share_of_its_oxygens_on_Si": 0.24, "share_of_its_oxygens_on_Hf": 0.24}}, "Si_O_Si_bridges": 46, "oxygens_on_one_Si": 4, "O_O_bonds": 0}, "structure_from_the_learned_potentials": {"cell_angstrom": [10.5, 10.5, 31.0], "elements": "Si O O O O Si Si O O O Si O Si O O Si Si O Si Si O O O O O O O Si O O Si O O O O O O O Si O Si Si O O Si O Si O O O O Si O O O O Si O O O Si O O Si O O Si O O Si Si Si O O O O Hf O O Hf Hf O O O O O Hf O O O O O Hf O O O Hf O O O O O O Hf O O Hf Hf Hf O O O O O Hf O O Hf Hf Hf O O Hf O O Hf O O O O Hf Hf O O Hf O Hf O Hf Hf O Hf Hf O O O P O O O O W P O O P P O O O O O O O W O W W O O O O O O", "tags": "111110100100100011010101010011010011110010011010100100100001111001011011112111211211121112121122212211112122121221111112222221212122112222122222111111111111111111111111111111", "positions_angstrom": [[8.701, 1.477, 12.89], [6.96, 8.895, 12.418], [2.654, 8.701, 11.032], [9.189, 7.825, 13.029], [7.603, 3.907, 10.624], [1.683, 9.349, 6.119], [9.218, 6.818, 9.769], [3.358, 4.165, 8.715], [4.925, 0.256, 5.877], [8.557, 8.1, 10.491], [9.61, 0.079, 6.304], [5.833, 0.377, 8.344], [3.218, 2.174, 11.673], [0.012, 7.313, 8.996], [5.95, 8.423, 5.548], [5.747, 9.278, 8.614], [7.874, 2.349, 10.211], [2.414, 3.487, 12.088], [7.364, 8.308, 6.392], [5.872, 1.421, 12.11], [2.105, 6.207, 7.963], [0.473, 4.784, 13.026], [8.967, 1.576, 6.126], [8.514, 7.57, 19.381], [4.511, 8.769, 7.668], [5.582, 8.932, 10.146], [7.072, 8.589, 7.975], [4.584, 9.181, 6.074], [9.052, 10.475, 13.312], [2.434, 0.802, 12.074], [1.116, 0.447, 8.424], [4.651, 2.424, 12.401], [8.209, 4.13, 6.816], [3.106, 8.949, 5.396], [7.19, 6.336, 11.845], [2.519, 6.266, 12.405], [6.505, 1.572, 10.611], [5.084, 0.005, 12.208], [8.014, 2.541, 7.048], [8.266, 6.064, 8.716], [7.974, 7.759, 11.973], [0.682, 6.831, 7.591], [0.907, 7.991, 6.513], [0.732, 9.415, 12.479], [5.511, 9.035, 11.756], [1.533, 2.036, 8.409], [9.973, 9.183, 13.426], [8.243, 2.182, 8.62], [1.501, 5.107, 10.355], [2.145, 10.183, 7.431], [6.48, 2.259, 6.64], [1.753, 9.999, 11.378], [10.131, 0.107, 7.861], [10.202, 5.732, 6.935], [7.101, 1.654, 13.138], [7.892, 6.78, 6.222], [8.597, 5.654, 7.166], [3.987, 2.076, 7.449], [8.492, 9.428, 5.984], [9.48, 5.707, 10.931], [1.667, 4.919, 11.99], [3.696, 6.482, 10.074], [8.993, 1.789, 11.289], [5.31, 1.259, 7.081], [0.48, 10.253, 5.425], [3.507, 1.992, 10.084], [3.064, 2.584, 8.648], [1.12, 10.443, 9.959], [4.635, 7.789, 12.259], [2.675, 5.5, 9.282], [3.339, 7.287, 11.45], [8.157, 5.044, 11.62], [0.226, 8.607, 17.747], [3.819, 0.395, 21.974], [1.982, 9.265, 23.79], [9.1, 10.172, 20.076], [7.228, 9.386, 20.193], [4.156, 10.351, 18.24], [8.98, 9.265, 23.788], [3.568, 8.806, 19.485], [1.956, 6.706, 21.398], [3.732, 8.939, 25.603], [3.616, 7.934, 21.485], [6.593, 6.923, 17.846], [0.311, 0.084, 21.973], [1.977, 1.292, 23.588], [0.398, 3.975, 20.531], [0.284, 5.444, 22.006], [2.293, 3.094, 21.208], [5.481, 4.013, 23.789], [5.43, 3.429, 20.766], [8.982, 4.017, 23.792], [5.387, 6.874, 21.475], [4.712, 7.401, 15.03], [3.73, 1.246, 25.543], [0.23, 6.498, 25.553], [3.732, 10.378, 24.072], [8.739, 2.416, 19.502], [7.231, 6.497, 25.548], [1.982, 4.017, 23.787], [0.054, 7.856, 21.263], [7.141, 0.075, 21.899], [2.055, 10.153, 19.966], [5.556, 1.527, 21.524], [0.234, 3.687, 25.602], [7.306, 7.885, 21.636], [5.481, 7.792, 25.179], [0.23, 10.38, 24.073], [7.404, 3.92, 20.356], [7.23, 3.687, 25.604], [7.459, 2.486, 21.72], [0.23, 8.94, 25.602], [8.979, 1.293, 23.592], [3.796, 5.4, 21.834], [3.607, 4.002, 20.058], [4.888, 5.404, 17.05], [10.352, 2.745, 21.934], [9.129, 1.27, 21.461], [8.939, 6.633, 21.461], [8.98, 7.793, 25.179], [8.982, 6.544, 23.594], [3.732, 6.497, 25.551], [5.48, 2.541, 25.178], [5.478, 1.292, 23.592], [0.23, 1.247, 25.545], [1.995, 1.125, 21.4], [7.229, 8.938, 25.603], [8.393, 4.549, 13.128], [5.479, 6.54, 23.595], [9.118, 5.031, 20.211], [8.981, 2.542, 25.178], [1.98, 7.794, 25.182], [6.847, 4.494, 18.432], [7.111, 5.377, 21.806], [0.231, 5.132, 24.079], [5.482, 9.263, 23.786], [3.732, 5.13, 24.077], [7.232, 1.246, 25.549], [0.35, 9.131, 19.71], [7.232, 5.129, 24.077], [1.98, 6.544, 23.598], [1.981, 2.542, 25.174], [7.232, 10.38, 24.075], [3.731, 3.688, 25.602], [1.93, 5.244, 20.018], [7.413, 9.224, 18.018], [5.854, 5.595, 18.195], [2.743, 5.184, 15.838], [9.598, 2.419, 13.859], [2.748, 3.704, 18.115], [6.015, 0.643, 19.687], [9.704, 4.208, 14.437], [4.814, 1.149, 18.676], [9.865, 1.213, 17.438], [10.358, 8.92, 14.996], [10.01, 2.113, 18.57], [7.907, 7.805, 17.966], [8.615, 4.284, 15.747], [3.884, 1.789, 19.81], [0.712, 3.531, 15.646], [0.495, 1.702, 19.729], [0.074, 3.58, 18.311], [5.049, 5.779, 19.533], [2.013, 7.657, 15.826], [1.519, 4.406, 16.996], [10.292, 6.151, 15.122], [0.176, 7.567, 16.198], [3.665, 6.834, 16.226], [1.901, 7.71, 19.59], [8.748, 7.333, 16.804], [5.493, 8.357, 19.994], [5.268, 2.14, 17.705], [0.822, 5.979, 17.47], [3.885, 7.771, 17.728]]}, "structure_after_r2SCAN": {"cell_angstrom": [10.5, 10.5, 31.0], "elements": "Si O O O O Si Si O O O Si O Si O O Si Si O Si Si O O O O O O O Si O O Si O O O O O O O Si O Si Si O O Si O Si O O O O Si O O O O Si O O O Si O O Si O O Si O O Si Si Si O O O O Hf O O Hf Hf O O O O O Hf O O O O O Hf O O O Hf O O O O O O Hf O O Hf Hf Hf O O O O O Hf O O Hf Hf Hf O O Hf O O Hf O O O O Hf Hf O O Hf O Hf O Hf Hf O Hf Hf O O O P O O O O W P O O P P O O O O O O O W O W W O O O O O O", "tags": "111110100100100011010101010011010011110010011010100100100001111001011011112111211211121112121122212211112122121221111112222221212122112222122222111111111111111111111111111111", "positions_angstrom": [[8.733, 1.332, 12.884], [6.969, 8.84, 12.437], [2.698, 8.716, 11.0], [9.21, 7.753, 13.062], [7.688, 3.809, 10.718], [1.683, 9.349, 6.119], [9.224, 6.8, 9.775], [3.358, 4.165, 8.715], [4.925, 0.256, 5.877], [8.575, 8.071, 10.527], [9.61, 0.079, 6.304], [5.833, 0.377, 8.344], [3.276, 2.15, 11.651], [0.012, 7.313, 8.996], [5.95, 8.423, 5.548], [5.747, 9.278, 8.614], [7.909, 2.264, 10.224], [2.563, 3.527, 12.016], [7.364, 8.308, 6.392], [5.903, 1.343, 12.11], [2.105, 6.207, 7.963], [0.501, 4.603, 12.917], [8.967, 1.576, 6.126], [8.709, 7.076, 19.226], [4.511, 8.769, 7.668], [5.605, 8.897, 10.145], [7.072, 8.589, 7.975], [4.584, 9.181, 6.074], [9.118, 10.366, 13.409], [2.439, 0.807, 12.064], [1.116, 0.447, 8.424], [4.704, 2.367, 12.396], [8.209, 4.13, 6.816], [3.106, 8.949, 5.396], [7.212, 6.281, 11.861], [2.459, 6.284, 12.379], [6.525, 1.512, 10.612], [5.088, -0.055, 12.209], [8.014, 2.541, 7.048], [8.266, 6.064, 8.716], [7.991, 7.708, 12.001], [0.682, 6.831, 7.591], [0.907, 7.991, 6.513], [0.748, 9.362, 12.416], [5.528, 8.981, 11.754], [1.533, 2.036, 8.409], [10.058, 9.08, 13.431], [8.243, 2.182, 8.62], [1.483, 5.093, 10.317], [2.145, 10.183, 7.431], [6.48, 2.259, 6.64], [1.778, 9.997, 11.354], [10.131, 0.107, 7.861], [10.202, 5.732, 6.935], [7.139, 1.529, 13.134], [7.892, 6.78, 6.222], [8.597, 5.654, 7.166], [3.987, 2.076, 7.449], [8.492, 9.428, 5.984], [9.495, 5.685, 10.936], [1.706, 4.889, 11.931], [3.697, 6.464, 10.085], [9.012, 1.611, 11.273], [5.31, 1.259, 7.081], [0.48, 10.253, 5.425], [3.542, 1.958, 10.062], [3.064, 2.584, 8.648], [1.129, 10.438, 9.95], [4.633, 7.75, 12.265], [2.675, 5.5, 9.282], [3.331, 7.288, 11.444], [8.201, 5.004, 11.658], [0.588, 8.333, 17.636], [4.154, 0.088, 21.803], [2.326, 8.851, 23.59], [9.35, 9.655, 19.956], [7.502, 8.926, 20.036], [4.496, 9.906, 18.036], [9.324, 8.851, 23.588], [3.94, 8.38, 19.304], [2.28, 6.335, 21.189], [4.076, 8.525, 25.402], [3.969, 7.501, 21.308], [6.937, 6.456, 17.546], [0.634, -0.404, 21.747], [2.322, 0.878, 23.388], [0.739, 3.637, 20.338], [0.622, 5.028, 21.818], [2.61, 2.675, 20.829], [5.825, 3.6, 23.588], [5.771, 3.029, 20.572], [9.326, 3.603, 23.592], [5.721, 6.398, 21.286], [5.054, 7.016, 14.864], [4.075, 0.832, 25.343], [0.574, 6.084, 25.353], [4.077, 9.964, 23.872], [9.185, 1.983, 19.376], [7.575, 6.083, 25.348], [2.326, 3.603, 23.587], [0.376, 7.449, 21.058], [7.449, -0.333, 21.719], [2.558, 9.737, 19.945], [5.88, 1.126, 21.316], [0.578, 3.273, 25.402], [7.619, 7.467, 21.518], [5.825, 7.379, 24.978], [0.574, 9.966, 23.873], [7.744, 3.5, 20.141], [7.574, 3.273, 25.404], [7.824, 2.082, 21.507], [0.574, 8.527, 25.402], [9.323, 0.879, 23.392], [4.138, 4.968, 21.628], [3.972, 3.604, 19.76], [5.224, 4.956, 16.781], [10.861, 2.141, 21.561], [9.416, 0.784, 21.247], [9.262, 6.26, 21.255], [9.324, 7.379, 24.979], [9.326, 6.13, 23.394], [4.076, 6.083, 25.35], [5.824, 2.128, 24.978], [5.823, 0.878, 23.392], [0.575, 0.833, 25.345], [2.281, 0.761, 21.243], [7.573, 8.524, 25.403], [8.444, 4.571, 13.199], [5.823, 6.126, 23.395], [9.444, 4.619, 20.024], [9.325, 2.128, 24.978], [2.324, 7.38, 24.982], [7.173, 4.04, 18.203], [7.448, 4.952, 21.596], [0.575, 4.718, 23.879], [5.826, 8.85, 23.586], [4.076, 4.717, 23.877], [7.576, 0.832, 25.349], [0.756, 8.906, 19.607], [7.576, 4.715, 23.876], [2.324, 6.13, 23.397], [2.325, 2.128, 24.974], [7.576, 9.966, 23.875], [4.075, 3.274, 25.402], [2.277, 4.874, 19.806], [7.675, 8.79, 17.869], [6.192, 5.143, 17.926], [3.003, 4.834, 15.598], [9.616, 2.331, 13.797], [3.168, 3.38, 17.842], [6.337, 0.174, 19.516], [9.8, 4.094, 14.391], [5.199, 0.698, 18.432], [9.912, 1.014, 17.042], [10.641, 8.736, 14.933], [10.329, 1.58, 18.314], [8.194, 7.386, 17.798], [8.826, 4.182, 15.784], [4.283, 1.418, 19.509], [0.88, 3.284, 15.514], [0.756, 0.707, 19.238], [0.599, 2.998, 18.247], [5.39, 5.336, 19.268], [2.349, 7.343, 15.69], [1.821, 4.064, 16.816], [10.58, 5.949, 14.988], [0.522, 7.346, 16.064], [3.991, 6.421, 16.031], [2.223, 7.377, 19.418], [9.125, 7.023, 16.678], [5.832, 7.839, 19.791], [5.756, 1.595, 17.43], [1.124, 5.611, 17.322], [4.219, 7.286, 17.566]]}, "run_times": ["melt and quench of 2 cells with the learned potential PET-MAD, 64 runs (174 atoms): 2,220 to 6,675 s each on 4 vCPUs (AMD EPYC, Intel Xeon).", "r²SCAN relaxation, 128 runs (174 atoms): 137 to 687 s each on 16 vCPUs (AMD EPYC, Intel Xeon).", "HSE06 single point, 4 runs (174 atoms): 412 to 804 s each on 16 vCPUs (AMD EPYC, Intel Xeon)."]}